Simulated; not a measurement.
{"material": "amorphous SiO₂/largely crystalline HfO₂ with an oxide layer of 50% Be and 50% V, at 10.9×10¹⁴ cations/cm²", "family": "thinner and thicker dipole layers between amorphous silica and largely crystalline hafnia", "design": {"dopant": "V", "codopant": "Be", "share": 50, "cations": 12}, "added_cations_1e14_per_cm2": {"Be": 5.44, "V": 5.44}, "method": "Learned potentials made this structure. NEP89 quenched the two films, and PET-MAD relaxed them, and then, with every mass set to 25 u, melted the middle of the stack at 5000 K, held it at 3200 K for 4.5 ps, cooled it to 1400 K in 9 ps and then to 100 K, and relaxed it. r²SCAN at 500 eV (PAW, Γ point, dipole correction) then relaxed it for up to 12 steps, towards 0.12 eV/Å. Atoms tagged 0 stayed where the potentials put them, and those tagged 2 moved as one body. The undoped stacks' and crystalline oxides' values were calculated beforehand in the DFT code, with the same PAW files. A threshold shift is the vacuum step of a blank, which is the same stack with a layer of HfO₂, less this stack's. The blank's layer has as many cations as this one. What HSE06 adds to the blank is taken from a blank with eight. No cell was tested for whether bonds still join the silica to the hafnia.", "check_against_measurements": "At this dose the method failed its check. With La, Al and Y, mean shifts from the blank were 0.37 V off, where predicting no shift gives 0.29, though the three came out in the measured order. From the stack with no layer, which wasn't the check's zero, they were 0.20 V off. The measured values were interpolated or scaled from other doses, and the other elements and quantities are unchecked at this one. No measured shift was compared for Be. No measured shift was compared for V.", "limits": "There is no silicon channel, gate metal or fixed charge, and the layer was put at the interface by hand. The potentials have no explicit long-range electrostatics. PET-MAD's energies favour large dipoles more than r²SCAN's do, so it probably exaggerates differences between layers. The slab's free faces can set its gap. The melt's height is fixed by an assumed volume for each oxide, which the added thickness mostly repeats.", "note": "This is one small glass. Its step scatters from glass to glass by 0.6 to 1.2 V, depending on the layer, so only the mean of many is a prediction. A state's shares are as the DFT code divides it among the atoms, and another division would give other shares.", "zero_of_the_shifts": "The blank only adds HfO₂ to HfO₂, which should shift nothing, yet its vacuum step lies 0.41 ± 0.05 V from that of the stack with no layer, for an unknown cause. So the zero of these shifts is unsure by about that much, and those from the blank were mostly more negative than the measured ones. This layer's mean shift is negative from the blank and positive from the stack with no layer, so the calculation doesn't show which way it moves a threshold.", "threshold_shift_of_all_cells_V": {"mean": -0.042, "standard_error": 0.078, "cells": 124, "mean_from_the_stack_with_no_layer": 0.357}, "r2SCAN": {"vacuum_step_hafnia_less_silica_eV": -2.26, "slab_gap_eV": 2.589, "highest_filled_state_shares": {"O": 0.95, "Si": 0.03, "Hf": 0.0, "V": 0.01, "Be": 0.01}, "lowest_empty_state_shares": {"O": 0.24, "Si": 0.0, "Hf": 0.03, "V": 0.73, "Be": 0.0}, "threshold_shift_V": 0.504, "largest_force_left_eV_per_angstrom": 0.115, "dopants": {"Be": {"effective_coordination_number": 3.0, "oxygen_bond_angstrom": 1.562, "share_of_its_oxygens_on_Si": 0.18, "share_of_its_oxygens_on_Hf": 0.65}, "V": {"effective_coordination_number": 3.87, "oxygen_bond_angstrom": 1.723, "share_of_its_oxygens_on_Si": 0.22, "share_of_its_oxygens_on_Hf": 0.61}}, "Si_O_Si_bridges": 42, "oxygens_on_one_Si": 12, "O_O_bonds": 0}, "structure_from_the_learned_potentials": {"cell_angstrom": [10.5, 10.5, 30.0], "elements": "O O O O O O O O O Si O O Si Si O Si Si Si O O O O O O O Si O O O O O Si O O O O O O O O O O Si Si Si O Si O O O Si O O O Si Si O O Si Si Si O Si O Si Si O O Si O Si Si O Hf O O Hf Hf Hf O O Hf Hf O O O O Hf O O O O Hf Hf Hf Hf Hf O O O O Hf Hf O O O Hf O Hf O O O Hf Hf O O Hf O O Hf O Hf O O O Hf Hf O O O O O O Hf O O O O O O O O O O V Be O O O V O Be O O Be O V O O O Be V O O V O O O O Be V O O O O O Be", "tags": "011011101101010001010010001001110010000111001101111111010001000001001111211122121221111211221111112221122222122211212222221212211111221222121111111111111111111111111111111111111", "positions_angstrom": [[2.528, 2.356, 7.896], [1.046, 9.432, 9.958], [9.707, 0.76, 10.574], [9.384, 2.866, 5.624], [2.479, 3.066, 12.37], [9.45, 5.168, 12.714], [1.525, 8.618, 13.163], [5.701, 1.542, 8.282], [4.015, 1.953, 10.4], [2.361, 8.452, 9.76], [9.777, 0.232, 5.893], [2.541, 7.545, 11.082], [1.121, 2.605, 8.67], [1.596, 10.236, 13.204], [4.651, 5.591, 5.354], [5.046, 5.304, 8.508], [5.757, 1.38, 6.669], [9.937, 9.809, 9.878], [10.267, 6.33, 7.709], [8.108, 1.066, 12.783], [6.161, 8.542, 8.011], [0.676, 4.146, 8.514], [9.779, 3.619, 14.669], [8.3, 8.687, 6.342], [2.06, 7.514, 8.494], [2.782, 2.344, 6.278], [2.301, 0.209, 14.624], [6.246, 7.569, 5.568], [6.214, 5.723, 7.476], [8.842, 8.934, 10.637], [0.044, 0.246, 13.071], [9.275, 6.091, 11.369], [2.756, 3.814, 5.59], [6.211, 10.37, 6.194], [6.548, 2.018, 10.806], [10.495, 1.789, 7.829], [9.468, 9.701, 8.348], [2.093, 6.323, 6.185], [4.251, 1.66, 6.056], [3.847, 9.068, 9.43], [1.437, 2.116, 10.156], [6.168, 8.659, 10.617], [6.706, 8.83, 6.514], [8.045, 3.649, 6.21], [1.446, 7.261, 12.243], [5.42, 1.562, 13.241], [3.29, 5.213, 6.172], [7.484, 8.976, 12.901], [10.212, 2.732, 12.205], [4.882, 6.641, 9.411], [2.635, 1.923, 11.245], [5.443, 3.976, 9.367], [1.843, 7.728, 16.294], [0.02, 7.122, 11.459], [1.117, 7.121, 7.223], [6.721, 2.023, 12.426], [1.428, 1.684, 5.629], [7.371, 4.934, 5.382], [9.78, 4.975, 8.475], [9.676, 1.254, 12.112], [6.162, 5.963, 5.871], [6.855, 2.518, 6.234], [9.676, 9.382, 6.777], [8.59, 4.231, 7.65], [10.389, 1.69, 6.197], [5.27, 8.233, 9.35], [3.717, 4.89, 7.703], [0.492, 8.458, 6.532], [7.544, 8.38, 11.433], [9.344, 5.223, 10.001], [5.406, 2.371, 9.678], [7.906, 3.309, 16.649], [3.475, 9.048, 24.646], [10.497, 4.412, 19.018], [0.206, 9.406, 17.362], [1.449, 8.584, 20.083], [1.726, 2.648, 24.216], [1.727, 7.897, 24.214], [7.272, 9.127, 19.465], [6.978, 6.608, 24.582], [3.376, 0.079, 20.928], [3.475, 5.233, 23.115], [5.226, 7.896, 24.214], [10.477, 0.344, 21.04], [6.979, 7.473, 20.822], [3.464, 5.344, 20.94], [3.294, 6.705, 18.781], [10.48, 10.483, 23.115], [0.164, 5.55, 20.926], [9.359, 3.666, 17.347], [10.474, 3.798, 24.639], [5.225, 9.363, 22.826], [1.651, 1.862, 20.464], [5.119, 1.183, 20.447], [4.992, 6.966, 20.439], [10.469, 9.641, 19.277], [4.083, 1.505, 14.768], [3.446, 7.925, 21.183], [10.477, 6.609, 24.582], [3.478, 1.358, 24.588], [1.727, 4.112, 22.824], [5.192, 9.559, 17.264], [0.878, 4.044, 13.209], [8.728, 9.367, 22.822], [1.728, 1.386, 22.634], [8.73, 6.638, 22.628], [8.726, 2.646, 24.209], [10.477, 9.05, 24.64], [8.676, 1.459, 20.574], [6.973, 3.797, 24.635], [5.223, 1.384, 22.628], [6.977, 1.357, 24.579], [1.768, 0.077, 16.828], [1.83, 6.61, 20.418], [5.226, 6.635, 22.631], [6.894, 2.613, 20.435], [5.224, 2.647, 24.209], [8.726, 4.115, 22.821], [8.732, 1.387, 22.626], [10.476, 5.232, 23.114], [1.729, 6.634, 22.631], [6.976, 10.48, 23.113], [6.944, 0.056, 21.019], [3.476, 3.8, 24.642], [9.116, 8.28, 20.047], [6.975, 5.232, 23.114], [3.476, 10.482, 23.12], [3.909, 3.83, 18.319], [8.682, 0.22, 19.057], [1.77, 3.81, 19.825], [3.688, 2.561, 20.505], [5.627, 0.448, 18.728], [1.729, 9.361, 22.822], [8.728, 7.899, 24.21], [5.113, 0.195, 15.663], [3.476, 6.607, 24.586], [10.477, 1.358, 24.586], [5.224, 4.113, 22.82], [1.361, 0.766, 18.837], [6.977, 9.048, 24.639], [6.762, 3.538, 17.823], [10.123, 2.72, 20.173], [0.018, 1.394, 16.101], [5.382, 8.433, 19.155], [3.264, 6.965, 17.032], [8.479, 7.328, 21.119], [0.326, 5.632, 15.848], [2.922, 1.764, 16.668], [7.177, 6.063, 13.74], [3.26, 3.585, 16.826], [7.136, 3.52, 12.904], [2.773, 9.164, 20.649], [3.131, 5.401, 16.394], [8.552, 9.99, 15.212], [8.04, 10.033, 13.766], [7.828, 6.779, 11.361], [0.234, 6.969, 16.724], [4.709, 7.62, 16.513], [1.664, 5.879, 13.019], [4.495, 3.292, 15.638], [3.345, 4.011, 19.927], [6.975, 4.085, 19.424], [1.282, 3.689, 17.396], [5.783, 5.123, 19.911], [0.314, 3.126, 15.963], [0.504, 6.354, 18.449], [7.884, 1.823, 16.137], [2.476, 0.466, 12.024], [7.522, 4.441, 15.58], [8.344, 8.862, 16.294], [7.965, 4.726, 13.877], [7.262, 9.006, 17.424], [8.429, 4.855, 19.609], [9.19, 7.549, 16.338], [1.729, 3.316, 14.937], [3.229, 9.562, 17.596], [8.975, 0.84, 15.835]]}, "structure_after_r2SCAN": {"cell_angstrom": [10.5, 10.5, 30.0], "elements": "O O O O O O O O O Si O O Si Si O Si Si Si O O O O O O O Si O O O O O Si O O O O O O O O O O Si Si Si O Si O O O Si O O O Si Si O O Si Si Si O Si O Si Si O O Si O Si Si O Hf O O Hf Hf Hf O O Hf Hf O O O O Hf O O O O Hf Hf Hf Hf Hf O O O O Hf Hf O O O Hf O Hf O O O Hf Hf O O Hf O O Hf O Hf O O O Hf Hf O O O O O O Hf O O O O O O O O O O V Be O O O V O Be O O Be O V O O O Be V O O V O O O O Be V O O O O O Be", "tags": "011011101101010001010010001001110010000111001101111111010001000001001111211122121221111211221111112221122222122211212222221212211111221222121111111111111111111111111111111111111", "positions_angstrom": [[2.528, 2.356, 7.896], [1.051, 9.472, 9.947], [9.709, 0.849, 10.475], [9.384, 2.866, 5.624], [2.472, 2.97, 12.424], [9.357, 5.27, 12.713], [1.42, 8.605, 13.092], [5.701, 1.542, 8.282], [4.039, 1.968, 10.405], [2.364, 8.486, 9.729], [9.777, 0.232, 5.893], [2.557, 7.586, 11.056], [1.121, 2.605, 8.67], [1.562, 10.216, 13.103], [4.651, 5.591, 5.354], [5.046, 5.304, 8.508], [5.757, 1.38, 6.669], [9.945, 9.862, 9.86], [10.267, 6.33, 7.709], [8.116, 1.066, 12.694], [6.161, 8.542, 8.011], [0.676, 4.146, 8.514], [9.766, 3.529, 14.591], [8.3, 8.687, 6.342], [2.06, 7.514, 8.494], [2.782, 2.344, 6.278], [2.239, 0.165, 14.534], [6.246, 7.569, 5.568], [6.214, 5.723, 7.476], [8.862, 9.044, 10.702], [0.054, 0.317, 12.949], [9.251, 6.123, 11.304], [2.756, 3.814, 5.59], [6.211, 10.37, 6.194], [6.587, 2.018, 10.739], [10.495, 1.789, 7.829], [9.468, 9.701, 8.348], [2.093, 6.323, 6.185], [4.251, 1.66, 6.056], [3.844, 9.095, 9.387], [1.455, 2.127, 10.161], [6.151, 8.719, 10.587], [6.706, 8.83, 6.514], [8.045, 3.649, 6.21], [1.427, 7.255, 12.16], [5.41, 1.531, 13.121], [3.29, 5.213, 6.172], [7.428, 8.972, 12.88], [10.166, 2.822, 12.118], [4.879, 6.651, 9.408], [2.656, 1.897, 11.228], [5.446, 3.986, 9.372], [1.816, 7.697, 16.116], [0.022, 7.114, 11.344], [1.117, 7.121, 7.223], [6.725, 2.009, 12.351], [1.428, 1.684, 5.629], [7.371, 4.934, 5.382], [9.78, 4.975, 8.475], [9.669, 1.326, 12.013], [6.162, 5.963, 5.871], [6.855, 2.518, 6.234], [9.676, 9.382, 6.777], [8.59, 4.231, 7.65], [10.389, 1.69, 6.197], [5.258, 8.245, 9.332], [3.717, 4.89, 7.703], [0.492, 8.458, 6.532], [7.526, 8.438, 11.391], [9.319, 5.18, 9.999], [5.415, 2.381, 9.653], [7.856, 3.39, 16.445], [3.402, 8.974, 24.436], [10.441, 4.356, 18.856], [0.168, 9.294, 17.17], [1.395, 8.514, 19.883], [1.653, 2.573, 24.005], [1.654, 7.822, 24.003], [7.181, 9.058, 19.244], [6.905, 6.533, 24.372], [3.316, -0.002, 20.714], [3.402, 5.158, 22.905], [5.154, 7.821, 24.004], [10.401, 0.251, 20.836], [6.891, 7.444, 20.652], [3.394, 5.267, 20.736], [3.231, 6.626, 18.571], [10.407, 10.408, 22.904], [0.107, 5.494, 20.716], [9.309, 3.637, 17.186], [10.401, 3.724, 24.429], [5.152, 9.288, 22.616], [1.592, 1.779, 20.262], [5.064, 1.095, 20.232], [4.93, 6.887, 20.222], [10.389, 9.539, 19.078], [4.014, 1.48, 14.576], [3.4, 7.861, 20.972], [10.404, 6.534, 24.372], [3.405, 1.284, 24.378], [1.654, 4.037, 22.614], [5.158, 9.449, 17.009], [0.856, 4.043, 13.187], [8.656, 9.292, 22.612], [1.656, 1.311, 22.424], [8.657, 6.563, 22.418], [8.653, 2.571, 23.998], [10.404, 8.975, 24.429], [8.624, 1.365, 20.356], [6.901, 3.722, 24.425], [5.15, 1.309, 22.418], [6.905, 1.282, 24.369], [1.743, -0.018, 16.687], [1.78, 6.55, 20.204], [5.153, 6.56, 22.42], [6.847, 2.504, 20.168], [5.152, 2.572, 23.999], [8.653, 4.04, 22.61], [8.659, 1.312, 22.416], [10.403, 5.157, 22.903], [1.656, 6.559, 22.42], [6.904, 10.406, 22.903], [6.89, -0.018, 20.821], [3.404, 3.725, 24.431], [9.041, 8.199, 19.848], [6.902, 5.157, 22.903], [3.404, 10.407, 22.909], [3.854, 3.817, 18.138], [8.625, 0.145, 18.834], [1.707, 3.73, 19.662], [3.641, 2.474, 20.264], [5.611, 0.276, 18.559], [1.656, 9.286, 22.612], [8.655, 7.824, 24.0], [5.031, 0.161, 15.477], [3.403, 6.532, 24.375], [10.404, 1.283, 24.375], [5.151, 4.038, 22.609], [1.3, 0.668, 18.654], [6.904, 8.973, 24.429], [6.689, 3.603, 17.601], [10.066, 2.628, 19.966], [-0.06, 1.328, 16.04], [5.349, 8.272, 18.875], [3.222, 6.888, 16.816], [8.386, 7.284, 20.934], [0.336, 5.628, 15.549], [2.868, 1.717, 16.562], [6.853, 6.041, 13.477], [3.204, 3.512, 16.65], [7.134, 3.493, 12.855], [2.737, 9.087, 20.402], [3.078, 5.34, 16.172], [8.533, 10.028, 15.095], [8.02, 10.075, 13.655], [7.828, 6.847, 11.242], [0.192, 6.926, 16.483], [4.66, 7.543, 16.257], [1.646, 5.85, 12.898], [4.45, 3.234, 15.465], [3.275, 3.934, 19.724], [6.914, 4.023, 19.243], [1.236, 3.685, 17.262], [5.768, 5.024, 19.889], [0.265, 3.038, 15.878], [0.423, 6.286, 18.202], [7.807, 1.914, 15.893], [2.525, 0.413, 11.969], [7.558, 4.621, 15.454], [8.34, 8.841, 16.102], [7.819, 4.843, 13.718], [7.23, 8.928, 17.2], [8.372, 4.77, 19.459], [9.155, 7.51, 16.058], [1.711, 3.245, 14.873], [3.214, 9.496, 17.448], [8.89, 0.883, 15.711]]}, "run_times": ["melt and quench of 2 cells with the learned potential PET-MAD, 64 runs (177 atoms): 2,160 to 5,797 s each on 4 vCPUs (AMD EPYC, Intel Xeon).", "r²SCAN relaxation, 128 runs (177 atoms): 133 to 955 s each on 16 vCPUs (AMD EPYC, Intel Xeon).", "HSE06 single point, 4 runs (177 atoms): 702 to 1,275 s each on 16 vCPUs (AMD EPYC, Intel Xeon)."]}